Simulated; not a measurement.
{"material": "amorphous SiO₂/largely crystalline HfO₂ with an oxide layer of 50% Hg and 50% Zr", "family": "dipole layers between amorphous silica and largely crystalline hafnia", "design": {"dopant": "Zr", "codopant": "Hg", "share": 50}, "added_cations_1e14_per_cm2": {"Hg": 3.63, "Zr": 3.63}, "method": "Learned potentials made this structure. NEP89 quenched the two films, and PET-MAD relaxed them, and then, with every mass set to 25 u, melted the middle of the stack at 5000 K, held it at 3200 K for 4.5 ps, cooled it to 1400 K in 9 ps and then to 100 K, and relaxed it. r²SCAN at 500 eV (PAW, Γ point, dipole correction) then relaxed it for up to 12 steps, towards 0.12 eV/Å. Atoms tagged 0 stayed where the potentials put them, and those tagged 2 moved as one body. The undoped stacks' and crystalline oxides' values were calculated beforehand in the DFT code, with the same PAW files. A threshold shift is the vacuum step of a blank, which is the same stack with a layer of HfO₂, less this stack's.", "check_against_measurements": "This method missed its check: for six elements, differences between mean shifts were 0.32 V off, where 0.25 was allowed and predicting no change gives 0.44. That supports a large change's direction, and not its size. The other quantities are unchecked. No measured shift was compared for Hg. No measured shift was compared for Zr.", "limits": "There is no silicon channel, gate metal or fixed charge, and the layer was put at the interface by hand. The potentials have no explicit long-range electrostatics. PET-MAD's energies favour large dipoles more than r²SCAN's do, so it probably exaggerates differences between layers. The slab's free faces can set its gap. The melt's height is fixed by an assumed volume for each oxide, which the added thickness mostly repeats.", "note": "This is one small glass. Its step scatters from glass to glass by 0.6 to 1.2 V, depending on the layer, so only the mean of many is a prediction. A state's shares are as the DFT code divides it among the atoms, and another division would give other shares.", "zero_of_the_shifts": "The blank only adds HfO₂ to HfO₂, which should shift nothing, yet its vacuum step lies 0.26 ± 0.05 V from that of the stack with no layer, for an unknown cause. So the zero of these shifts is unsure by about that much, and those from the blank were mostly more negative than the measured ones.", "r2SCAN": {"vacuum_step_hafnia_less_silica_eV": -1.78, "slab_gap_eV": 3.267, "highest_filled_state_shares": {"Si": 0.0, "O": 0.68, "Hf": 0.03, "Zr": 0.01, "Hg": 0.28}, "lowest_empty_state_shares": {"Si": 0.01, "O": 0.73, "Hf": 0.02, "Zr": 0.17, "Hg": 0.08}, "threshold_shift_V": 0.384, "largest_force_left_eV_per_angstrom": 1.681, "dopants": {"Hg": {"effective_coordination_number": 1.77, "oxygen_bond_angstrom": 2.089, "share_of_its_oxygens_on_Si": 0.57, "share_of_its_oxygens_on_Hf": 0.29}, "Zr": {"effective_coordination_number": 5.33, "oxygen_bond_angstrom": 2.078, "share_of_its_oxygens_on_Si": 0.17, "share_of_its_oxygens_on_Hf": 0.67}}, "Si_O_Si_bridges": 44, "oxygens_on_one_Si": 8, "O_O_bonds": 1}, "structure_from_the_learned_potentials": {"cell_angstrom": [10.5, 10.5, 29.0], "elements": "Si O O Si O O O O O O O O O O Si O O O O Si O Si O Si O O O Si O O Si O Si Si O O O O O Si O O Si Si Si Si Si O O O O O O Si Si O O O Si Si Si Si O O O O O O Si Si O O O O Hf O O Hf Hf O O Hf O O O O O Hf Hf O O Hf Hf O O Hf O O O O O Hf O O O Hf Hf Hf O O Hf O O O Hf O O O O O O O O Hf O Hf Hf Hf Hf O O O O O O O O Hf Hf Hf Hf O O O Zr O O O Zr Hg Hg O O O Zr O Zr O O Hg Hg O O O", "tags": "10011111001101001000000010101101100110010001010000011001001111001111100122122122222111111222112121112121222112121222112211221121211122121222111111111111111111111111", "positions_angstrom": [[5.928, 5.832, 9.702], [6.033, 1.217, 6.232], [3.886, 8.082, 8.548], [4.572, 6.995, 12.035], [1.086, 1.303, 11.774], [0.844, 6.505, 11.751], [10.0, 0.296, 9.927], [6.864, 4.678, 10.36], [4.447, 2.524, 7.958], [1.002, 2.716, 5.195], [3.328, 2.628, 12.413], [7.914, 2.573, 11.645], [8.086, 0.843, 7.918], [1.557, 7.93, 9.711], [3.244, 1.565, 8.488], [6.092, 9.52, 7.764], [1.329, 3.905, 11.375], [9.304, 9.105, 7.967], [6.905, 5.936, 5.96], [1.547, 9.244, 5.799], [5.449, 5.414, 8.211], [9.769, 4.477, 8.428], [0.288, 3.91, 7.327], [2.596, 6.413, 5.922], [9.65, 4.907, 14.092], [10.462, 9.365, 5.52], [7.85, 9.496, 10.184], [6.982, 0.121, 6.934], [3.146, 7.826, 11.865], [4.651, 6.068, 10.668], [2.14, 1.703, 5.81], [9.275, 4.83, 11.473], [4.104, 10.228, 15.373], [4.805, 9.402, 8.735], [7.857, 9.764, 5.866], [8.917, 3.412, 9.309], [3.056, 2.02, 17.748], [8.753, 5.523, 7.737], [1.642, 5.239, 5.324], [2.112, 2.482, 11.37], [5.622, 3.816, 6.059], [9.032, 7.354, 5.903], [8.516, 5.862, 6.173], [7.921, 1.349, 12.755], [4.952, 2.414, 6.408], [0.003, 0.142, 11.498], [9.152, 8.893, 6.331], [4.192, 6.049, 5.902], [2.104, 0.169, 5.258], [2.278, 7.878, 5.217], [9.487, 4.816, 5.312], [2.754, 2.045, 9.928], [0.732, 9.198, 11.78], [5.515, 5.344, 6.575], [2.284, 7.912, 8.299], [5.29, 9.554, 10.236], [2.138, 6.531, 7.477], [2.01, 1.713, 7.446], [8.783, 10.224, 9.026], [1.606, 7.886, 11.332], [0.317, 5.139, 11.058], [8.212, 3.856, 10.733], [3.814, 0.082, 8.326], [1.738, 9.137, 7.402], [0.24, 5.302, 9.444], [9.244, 0.412, 12.484], [6.708, 7.275, 9.631], [6.306, 4.809, 18.115], [6.556, 8.589, 10.612], [0.465, 4.179, 5.737], [3.65, 2.209, 5.46], [5.964, 7.955, 12.004], [7.334, 10.081, 23.739], [2.086, 3.07, 23.756], [7.837, 8.445, 19.632], [2.086, 10.075, 23.744], [4.529, 6.567, 23.805], [2.17, 8.486, 19.658], [5.958, 3.07, 22.265], [9.773, 3.074, 23.802], [7.333, 3.077, 23.732], [0.713, 10.075, 22.272], [9.775, 6.577, 23.796], [1.223, 6.588, 20.105], [8.78, 6.644, 19.869], [0.984, 10.051, 20.185], [0.585, 1.333, 18.272], [7.447, 1.398, 19.609], [7.608, 4.873, 19.662], [2.086, 6.577, 23.755], [4.529, 3.065, 23.8], [0.715, 3.076, 22.281], [4.868, 3.153, 18.29], [6.11, 3.085, 20.042], [10.098, 4.825, 21.987], [4.998, 9.746, 18.567], [2.122, 8.323, 21.792], [0.858, 3.116, 20.123], [6.454, 8.29, 18.141], [3.804, 5.012, 18.498], [7.37, 8.324, 21.787], [2.249, 4.652, 19.69], [10.097, 8.326, 21.981], [0.046, 3.007, 16.344], [2.125, 4.827, 21.799], [8.628, 8.325, 23.369], [3.378, 1.318, 23.378], [9.686, 10.351, 17.463], [1.928, 6.321, 15.02], [7.372, 4.833, 21.783], [2.146, 1.377, 19.606], [4.529, 10.067, 23.803], [9.375, 8.442, 18.151], [9.775, 10.075, 23.795], [8.625, 1.325, 23.366], [7.369, 1.326, 21.781], [3.415, 2.974, 19.974], [8.689, 10.336, 19.488], [10.097, 1.328, 21.982], [4.842, 1.318, 21.981], [3.41, 10.288, 19.646], [6.224, 6.496, 20.163], [4.847, 4.821, 21.99], [3.378, 8.317, 23.378], [5.896, 1.089, 18.226], [5.211, 6.508, 18.266], [8.625, 4.825, 23.369], [7.021, 1.484, 16.069], [5.96, 10.071, 22.27], [4.032, 7.898, 19.205], [4.443, 6.888, 16.489], [0.667, 0.016, 16.114], [2.122, 1.33, 21.793], [4.846, 8.319, 21.987], [8.972, 4.874, 18.145], [7.335, 6.576, 23.748], [7.775, 1.912, 14.26], [0.716, 6.576, 22.278], [5.964, 6.571, 22.275], [3.381, 4.818, 23.383], [10.038, 3.162, 18.355], [6.264, 10.002, 20.208], [3.562, 8.934, 14.573], [1.015, 4.738, 18.11], [1.756, 1.736, 16.19], [3.801, 9.736, 16.924], [6.615, 0.416, 12.426], [8.438, 1.8, 17.682], [2.764, 7.746, 16.022], [4.91, 1.43, 12.49], [3.573, 4.664, 14.152], [3.28, 1.043, 14.993], [4.748, 6.1, 13.337], [8.155, 10.243, 16.253], [0.497, 4.857, 15.462], [8.657, 3.041, 19.925], [10.264, 6.583, 18.275], [5.726, 10.481, 15.302], [10.14, 6.453, 16.355], [8.388, 6.497, 14.438], [7.07, 8.607, 15.009], [2.153, 3.544, 15.094], [1.589, 7.902, 17.818], [5.63, 2.854, 16.439]]}, "structure_after_r2SCAN": {"cell_angstrom": [10.5, 10.5, 29.0], "elements": "Si O O Si O O O O O O O O O O Si O O O O Si O Si O Si O O O Si O O Si O Si Si O O O O O Si O O Si Si Si Si Si O O O O O O Si Si O O O Si Si Si Si O O O O O O Si Si O O O O Hf O O Hf Hf O O Hf O O O O O Hf Hf O O Hf Hf O O Hf O O O O O Hf O O O Hf Hf Hf O O Hf O O O Hf O O O O O O O O Hf O Hf Hf Hf Hf O O O O O O O O Hf Hf Hf Hf O O O Zr O O O Zr Hg Hg O O O Zr O Zr O O Hg Hg O O O", "tags": "10011111001101001000000010101101100110010001010000011001001111001111100122122122222111111222112121112121222112121222112211221121211122121222111111111111111111111111", "positions_angstrom": [[5.942, 5.839, 9.692], [6.033, 1.217, 6.232], [3.886, 8.082, 8.548], [4.578, 7.054, 12.004], [1.153, 1.303, 11.781], [0.869, 6.501, 11.77], [10.046, 0.303, 9.897], [6.875, 4.687, 10.367], [4.447, 2.524, 7.958], [1.002, 2.716, 5.195], [3.4, 2.735, 12.364], [7.933, 2.584, 11.633], [8.086, 0.843, 7.918], [1.536, 7.914, 9.7], [3.244, 1.565, 8.488], [6.092, 9.52, 7.764], [1.329, 3.905, 11.372], [9.304, 9.105, 7.967], [6.905, 5.936, 5.96], [1.547, 9.244, 5.799], [5.449, 5.414, 8.211], [9.769, 4.477, 8.428], [0.288, 3.91, 7.327], [2.596, 6.413, 5.922], [9.797, 4.592, 14.202], [10.462, 9.365, 5.52], [7.877, 9.507, 10.188], [6.982, 0.121, 6.934], [3.152, 7.869, 11.829], [4.679, 6.076, 10.688], [2.14, 1.703, 5.81], [9.282, 4.849, 11.498], [4.582, 10.211, 15.278], [4.805, 9.402, 8.735], [7.857, 9.764, 5.866], [8.937, 3.414, 9.324], [3.498, 1.9, 17.642], [8.753, 5.523, 7.737], [1.642, 5.239, 5.324], [2.149, 2.506, 11.36], [5.622, 3.816, 6.059], [9.032, 7.354, 5.903], [8.516, 5.862, 6.173], [8.002, 1.352, 12.713], [4.952, 2.414, 6.408], [0.063, 0.152, 11.456], [9.152, 8.893, 6.331], [4.192, 6.049, 5.902], [2.104, 0.169, 5.258], [2.278, 7.878, 5.217], [9.487, 4.816, 5.312], [2.772, 2.048, 9.932], [0.762, 9.204, 11.775], [5.515, 5.344, 6.575], [2.284, 7.912, 8.299], [5.308, 9.551, 10.236], [2.138, 6.531, 7.477], [2.01, 1.713, 7.446], [8.801, 10.234, 9.016], [1.608, 7.887, 11.308], [0.324, 5.143, 11.056], [8.226, 3.873, 10.731], [3.814, 0.082, 8.326], [1.738, 9.137, 7.402], [0.231, 5.31, 9.452], [9.298, 0.398, 12.434], [6.727, 7.277, 9.631], [6.806, 4.73, 17.985], [6.586, 8.596, 10.6], [0.465, 4.179, 5.737], [3.65, 2.209, 5.46], [5.989, 7.962, 12.004], [7.85, 9.946, 23.624], [2.602, 2.935, 23.641], [8.278, 8.233, 19.504], [2.602, 9.94, 23.629], [5.045, 6.432, 23.69], [2.726, 8.392, 19.628], [6.474, 2.935, 22.149], [10.289, 2.939, 23.687], [7.849, 2.942, 23.617], [1.229, 9.94, 22.157], [10.291, 6.442, 23.681], [1.71, 6.432, 19.956], [9.359, 6.464, 19.742], [1.495, 9.918, 20.065], [1.061, 1.14, 18.18], [7.932, 1.236, 19.525], [8.12, 4.748, 19.515], [2.602, 6.442, 23.639], [5.046, 2.93, 23.685], [1.231, 2.941, 22.166], [5.354, 3.051, 18.213], [6.637, 2.955, 19.9], [10.615, 4.69, 21.872], [5.508, 9.637, 18.453], [2.638, 8.188, 21.677], [1.36, 2.966, 19.998], [6.918, 8.169, 17.955], [4.311, 4.911, 18.429], [7.886, 8.189, 21.672], [2.743, 4.488, 19.582], [10.613, 8.191, 21.866], [0.363, 2.57, 16.274], [2.641, 4.692, 21.684], [9.144, 8.19, 23.254], [3.894, 1.182, 23.262], [10.18, 10.126, 17.38], [1.731, 6.367, 15.458], [7.888, 4.698, 21.668], [2.646, 1.235, 19.514], [5.045, 9.932, 23.688], [9.796, 8.175, 17.922], [10.291, 9.94, 23.68], [9.141, 1.19, 23.251], [7.885, 1.191, 21.666], [3.916, 2.846, 19.865], [9.163, 10.108, 19.325], [10.614, 1.193, 21.867], [5.358, 1.183, 21.866], [3.937, 10.167, 19.553], [6.79, 6.424, 19.981], [5.363, 4.686, 21.874], [3.894, 8.182, 23.263], [6.389, 0.962, 18.117], [5.674, 6.401, 18.104], [9.141, 4.69, 23.254], [7.462, 1.39, 16.057], [6.476, 9.936, 22.155], [4.564, 7.792, 19.105], [4.641, 6.894, 16.446], [1.336, -0.373, 16.126], [2.638, 1.195, 21.678], [5.362, 8.184, 21.872], [9.534, 4.744, 17.869], [7.851, 6.441, 23.633], [8.028, 1.895, 14.228], [1.232, 6.441, 22.162], [6.48, 6.436, 22.16], [3.897, 4.683, 23.268], [10.501, 2.946, 18.328], [6.768, 9.842, 20.066], [3.978, 8.94, 14.486], [1.505, 4.564, 17.947], [2.191, 1.49, 16.148], [4.206, 9.707, 16.83], [6.667, 0.45, 12.443], [8.891, 1.654, 17.675], [3.115, 7.974, 16.041], [4.979, 1.505, 12.426], [3.502, 4.811, 14.172], [3.769, 1.036, 14.894], [4.624, 6.197, 13.358], [8.73, 10.167, 16.089], [0.584, 4.424, 15.56], [9.157, 2.946, 19.834], [10.84, 6.445, 18.255], [6.2, 10.372, 15.316], [10.859, 6.392, 16.093], [8.577, 6.234, 14.402], [7.554, 8.525, 14.94], [2.308, 3.456, 15.011], [2.0, 7.854, 17.809], [6.065, 2.758, 16.347]]}, "run_times": ["melt and quench of 2 cells with the learned potential PET-MAD, 64 runs (164 atoms): 2,432 to 6,068 s each on 4 vCPUs (AMD EPYC, Intel Xeon).", "r²SCAN relaxation, 117 runs (164 atoms): 139 to 2,108 s each on 16 vCPUs (AMD EPYC, Intel Xeon).", "HSE06 single point, 2 runs (164 atoms): 415 to 482 s each on 16 vCPUs (AMD EPYC)."]}